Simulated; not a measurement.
{"formula": "Sc6Rh5In", "space_group": "Immm", "property": "optical response and colour of a metal", "method": {"name": "r²SCAN", "program": "dft", "known_error": "In our tests on 21 metals, its reflectance near 633 nm missed the measured one by 4 percentage points in the median, but by 19 to 28 in copper, TiN and AuAl₂, and in an earlier test by 38 in VN."}, "notes": ["The spectrum is that of independent particles, without local fields or spin–orbit coupling. The free electrons' damping isn't calculated, but taken as 0.1 eV. The transitions between bands are smeared by 0.1 eV, and their lifetimes, which would smooth peaks and dips, are left out.", "A reflectance is a flat surface's at normal incidence, and the colour is that of its mirror reflection in daylight. They and ε are means over polarisations. The film is free-standing and has that mean ε, and the sunlight is AM1.5G. The sphere is far smaller than the wavelength, and a value for a range is a mean over photon energy. The dip is the lowest clear local minimum from 390 to 750 nm, and its place is only rough.", "The lowest plasmon is taken as the first energy at which ε₁ rises through zero with an ε₂ under 2, or under 5 if that zero is sharp. The strongest peak of energy loss can lie far higher. Over 8 eV ε₁ often grazes zero, so the plasmon can be many eV wide, and another zero could have counted. Its energy hasn't been tested against measurement."], "values": {"unscreened_plasma_energy_of_free_electrons_eV": 3.78, "least_unscreened_plasma_energy_over_polarisations_eV": 3.39, "polarisation_of_plasmon_and_onset": "along c", "lowest_plasmon_eV": 12.55, "interband_onset_eV": null, "reflectance_percent": {"450 nm": 32, "550 nm": 35, "633 nm": 50, "650 nm": 53}, "permittivity_at_633_nm": {"ε1": -3.4, "ε2": 7.7}, "dip_in_reflectance": {"wavelength_nm": 490, "reflectance_percent": 29}, "interband_ε2": {"0.5 eV": 150, "0.75 eV": 55, "1 eV": 26, "1.25 eV": 17, "1.5 eV": 11, "2 eV": 7.3, "3 eV": 8.3, "5 eV": 11}, "plasmonic_quality_−ε1/ε2_at_633_nm": 0.44, "colour_CIELAB": {"L*": 67, "a*": 11, "b*": 8, "C*": 14}, "sunlight_absorbed_by_an_opaque_piece_percent": 40, "daylight_through_a_10_nm_film_percent": 51, "width_of_hyperbolic_range_eV": 0.0, "absorption_of_a_small_sphere_in_water_um2_per_um3": {"400 to 700 nm": 22, "700 to 1350 nm": 6.5}, "mean_interband_ε2_from_800_to_2500_nm": 40}, "structure": {"cell": {"a": 4.613, "b": 6.552, "c": 13.867}, "sites": [["Sc", "4g", 0, 0.2332, 0], ["Sc", "8l", 0, 0.2574, 0.3274], ["Rh", "2b", 0, 0.5, 0.5], ["Rh", "4i", 0, 0, 0.1672], ["Rh", "4j", 0.5, 0, 0.3358], ["In", "2c", 0.5, 0.5, 0]], "relaxed_in": "r²SCAN", "starting_structure": "a calculated one from the Alexandria database"}, "ground_state": {"method": "r²SCAN", "program": "dft", "energy_above_hull_meV_per_atom": 71, "magnetic_order": "none"}, "notes_on_the_results": {"notes": ["The free electrons' plasma energy is 3.78 eV (3.9 along a, 3.4 along b and 4.0 along c). The plasmon is given for light polarised along c, where the crystal conducts best. That polarisation's ε₁ first rises through zero at 2.24 eV, but with an ε₂ of 6.9 that is too damped to count as a plasmon. The lowest zero that is sharp, or has little loss, is the plasmon at 12.55 eV.", "Up to 8 eV, the mean ε₂ of the transitions between bands has a local peak of 19 at 4.2 eV. For light polarised along c, the ε₂ of the transitions between bands is already over 1 at 0.3 eV, the lowest energy that is looked at, so no onset is given. A clear window, in which it stays under 1 just above the plasmon, is looked for only where the plasmon lies under 5 eV.", "Between 0.5 and 5 eV, a small sphere of it in water absorbs with its most prominent peak at 2.05 eV, where its cross-section for each volume is 29 μm² per μm³ and ε is −2.3 + 7.3i for the polarisation that absorbs most. By 5 eV that cross-section has risen further, to 48. The sphere's plasmon needs ε₁ near −3.5 and a small ε₂.", "From 2.20 eV to 2.25 eV, ε₁ is negative for one polarisation and positive for another. But to count as hyperbolic it has to be larger in size than ε₂ in both, and no such range is 0.05 eV wide. Within that stretch it comes nearest at 2.23 eV, where ε is 0.28 + 7.1i along a, −0.32 + 6.8i along b and −0.15 + 7.0i along c."]}, "run_times": {"this_property": ["r²SCAN single point with independent-particle optics (12 atoms, 320 k-points, 160-point k-mesh for the optics, 201 bands, k·p interpolation between the k-points): 3.0 min on 4 vCPUs (AMD EPYC)."]}}